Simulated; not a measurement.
{"formula": "Ca3BiN", "space_group": "Pm-3m", "property": "point defect", "of": {"defect": "interstitial N"}, "method": {"name": "DD-RSH-CAM supercell at one k-point, with the atoms held where r²SCAN left them after a search in PBEsol, and corrected for its size", "program": "VASP 6.6.1, with our DFT code for the band gap and the permittivities, our DFT code for the step to the valence-band top, and pydefect 0.10.1 for the correction", "known_error": "This sort of defect wasn't checked systematically, but donors' levels deeper than 0.1 eV were 0.4 eV from measured ones on average, and anion vacancies' 0.2 eV. Any check of this hybrid's levels against measurement, here or in the notes, used r²SCAN's step from the supercell's highest filled level to the valence-band top. None was repeated with the hybrid's own step, which is used here. That step is calculated in our DFT code, and is taken to be the same in VASP."}, "notes": ["Each charge's spin was chosen at a k-point that splits degenerate levels, and in PBEsol unless another came close there, so a higher one may be the true one. Only its likeliest places were calculated, so a lower one may have been missed. Only the nearest neighbours are listed, so longer bonds may be left out.", "The remaining notes are on the crystal's structure and ground state.", "The ground state's two gaps alone don't show whether spin–orbit coupling has inverted the bands.", "Without spin–orbit coupling, the gap in r²SCAN of a compound of Pb, Bi or Po can be far wider than the real one, as it is in PbTe and Bi₂Te₃.", "With spin–orbit coupling a gap in r²SCAN is usually too narrow, unless the bands are inverted, so it needn't be nearer the real one than the gap without."], "caution": "Some of these results are doubtful; see the notes after them.", "values": {"host_band_gap_eV": 1.08, "stable_charges": [1, 0, -1], "transition_levels": [{"charges": "+1/0", "above_valence_band_eV": 0.6, "below_conduction_band_eV": 0.48}, {"charges": "0/-1", "above_valence_band_eV": 0.77, "below_conduction_band_eV": 0.31}]}, "structure": {"cell": {"a": 4.885}, "sites": [["Ca", "3c", 0, 0.5, 0.5], ["Bi", "1a", 0, 0, 0], ["N", "1b", 0.5, 0.5, 0.5]], "relaxed_in": "r²SCAN", "starting_structure": "a measured one from the Crystallography Open Database"}, "ground_state": {"method": "r²SCAN", "program": "our DFT code", "energy_above_hull_meV_per_atom": 0, "magnetic_order": "none"}, "notes_on_the_results": {"notes": ["Charges from +3 to −3 were calculated, in a supercell of 50 atoms whose images lie 10.9 Å apart. There, at one mean-value k-point, away from Γ, VASP relaxed 23 defect structures with PBEsol, and then, with r²SCAN, the best at each charge that the defect held. A relaxation stops, often at its first step in the second functional, once it is predicted to gain under 4 meV more in the first or 8 meV in the second, and that gain is counted. One that runs out of steps may have up to 50 meV left. The size correction (after Kumagai and Oba) uses a static permittivity of 24.", "VASP then ran DD-RSH-CAM on four of the defect's structures and on the perfect cell, with the atoms held. Those are the states that were stable in r²SCAN or might become so, and the hybrid hasn't tested any other charge. The valence-band top is the perfect cell's highest level, moved by DD-RSH-CAM's own step from its k-point to the true top, and the gap of 1.1 eV is DD-RSH-CAM's by our DFT code. These values leave out spin–orbit coupling, which narrows the ground state's gap by 0.34 eV. The step from the perfect cell's highest filled level to the valence-band top is 0.54 eV, by two DD-RSH-CAM runs in our DFT code on r²SCAN's structures: the perfect supercell at its one k-point, and the crystal's own cell on a k-mesh. Having only one k-point shifts that level, usually downwards through the exact exchange, and counting the step from it cancels that error. DD-RSH-CAM's share of exact exchange falls from 100% at short range to 10% at long range, which is the inverse of the crystal's electronic permittivity, and is half way between at 0.4 Å.", "As the Fermi level rises through the gap, the defect's charge goes from +1 to 0, then −1. (+1/0) lies 0.60 eV above the valence-band top and 0.48 eV below the conduction-band bottom. (0/−1) lies 0.77 eV above the valence-band top and 0.31 eV below the conduction-band bottom.", "Counting from the valence-band top, the study from r²SCAN's energies, in HSE06's gap of 1.1 eV, has (+1/0) unsettled at 0.36 eV; (0/−1) at 0.57 eV. That puts (0/−1) 0.48 eV below HSE06's conduction-band bottom. That study's energy at a charge of 0 isn't plain r²SCAN's, whose self-interaction tends to spread a carrier. The trapped hole's energy is taken from its orbital, as calculated in the same structure without that carrier.", "At a charge of −1, it has 1 N at 1.39 Å. At a charge of 0, with one unpaired electron and 77% of the atoms' spin on two N, it has 1 N at 1.33 Å. At a charge of +1, with two unpaired electrons and 81% of the atoms' spin on two N, it has 1 N at 1.25 Å.", "At a charge of 0, DD-RSH-CAM leaves a force of 1.5 eV/Å, net of any in the perfect cell, on an atom, so that state might gain up to some tenths of an eV by relaxing. With self-interaction taken out, the study in r²SCAN traps a hole 0.57 eV from the valence-band top, at a charge of 0. Methods can differ by half an eV or more on such a carrier, even on one structure.", "The charge 0 is stable by only 0.09 eV, which is within this method's error, so it may not be stable at all."]}, "run_times": {"this_property": ["Our DFT code, r²SCAN DFPT permittivity and Born charges with their ground state (5 atoms, 500 k-points, 2,916-point k-mesh for the density and further k-points of its own for the field's response): 71 s on 4 vCPUs (AMD EPYC).", "Our DFT code, RPA@r²SCAN dielectric matrix at one q-point with its ground state (5 atoms, 4 k-points, 1,047 empty bands, 150 eV screening cutoff): 8 s on 16 vCPUs (AMD EPYC).", "Our DFT code, DD-RSH-CAM single point (5 atoms, 128 k-points): 16 s on 16 vCPUs (AMD EPYC).", "Our DFT code, HSE06 single point (5 atoms, 128 k-points): 8 s on 16 vCPUs (AMD EPYC).", "Our DFT code, r²SCAN single point with band energies (5 atoms, 256 k-points, bands at 4 k-points): 8 s on 4 vCPUs (Intel Xeon).", "Our DFT code, r²SCAN DFPT Γ-point phonons, permittivity and Born charges with their ground state (5 atoms, 500 k-points, 2,916-point k-mesh for the density and further k-points of its own for the field's response): 59 s on 4 vCPUs (AMD EPYC 9R45).", "pydefect, finite-size charge corrections, 33 runs: 2 to 3 s each on 4 vCPUs, summing to 68 s.", "Our DFT code, DD-RSH-CAM single point of the perfect supercell for the step to the valence-band top (50 atoms, 1 k-point): 49 s on 16 vCPUs (Intel Xeon).", "Our DFT code, DD-RSH-CAM single point with band edges for the step to the valence-band top (5 atoms, 125 k-points): 19 s on 16 vCPUs (Intel Xeon).", "Its runs, timed or not, include those on the perfect crystal, and the semilocal search for the defect's structures."]}}